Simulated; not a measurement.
{"title": "H• breaking the last Si–Ge back bond of (*Ge)SiH₂(OH), from the Si side, on Ge(111), with one H on each top Ge atom", "sort": "a radical's attack on the last back bond", "process": "chemical etching, by neutral molecules or atoms in a vacuum, with no ions, light or solvent", "equation": "(*Ge)SiH₂(OH) + H(g) → *Ge• + SiH₃(OH)(g)", "notation": "A star marks an atom that is bound to the rest of the solid, a dot a dangling bond, and (g) one molecule or atom in the gas.", "surface": "Ge(111), with one H on each top Ge atom. In place of one H, a further Si atom with H, H and OH was bound to the surface.", "molecules": ["H, hydrogen atom"], "series": [{"series": "A radical breaks one of a surface atom's bonds (the etchant: H; the surface: Ge(111), with one H on each top Ge atom; the site: 1; the bond: to *Ge (a back bond); the atom's bonds to the solid: 1; the atom that the radical attacks: the reacting one; the added atom: Si)", "what_changes": "the atom's end groups", "here": "H₂(OH)"}], "method": {"slab": "The slab was cut from the bulk crystal, with 3 bilayers and an H-capped back. The lowest bilayer and its H are held. For this record DFT relaxed all but the 27 held atoms of the slab's 76 (Ge₅₄SiH₂₀O), in a periodic cell of 12.00 by 12.00 Å at 120° (1.25 nm²) that is 27.5 Å high.", "dft": "Plane-wave PAW DFT, with a cutoff of 540 eV (around which the plane waves fade out), a 2×2 mesh of k-points shifted from Γ by 0.5 and 0.5 of a step, Gaussian smearing of 0.01 eV and a dipole correction. Each gas is one molecule in a box, at the same cutoff. Structures were converged on r²SCAN+rVV10's own forces, to 0.03 eV/Å unless a doubt says otherwise, by our optimiser, in which a learned potential only chooses the next point. Each energy is then a single point with a search for lower electronic states, magnetic ones included. The values in HSE06-D3(BJ), rev-vdW-DF2 and RPBE are such single points on r²SCAN+rVV10's structures, and not those methods' own minima or saddles. RPBE has no dispersion term, so can put a state that dispersion binds, as it does a large adsorbed molecule, far too high.", "search": "Paths were searched with the potential PET-MAD (PET-MAD-S 1.6, learned from r²SCAN without spin), with D3(BJ) added. From 1 choice of reacting atoms it relaxed 80 poses with the bonds half made, tried to climb from 11 of them to saddles, and drove the bonds from 10 other starts, and found 10 paths, repeats included. One of the lowest paths was then tried in DFT. A lower path, or another reaction altogether, may exist. Any barrier between the gas and the path's start wasn't searched for in DFT. Beside those counts, a second search from 28 new starts, with another learned potential, offered DFT no further path. Paths that begin after some other reaction were refused. The lowest product was also sought by a second search, from new starts.", "clusters": "A value “on a cluster” is the slab's in HSE06-D3(BJ), plus the named method's less HSE06-D3(BJ)'s on H13Ge4OSi, which is cut from each structure around the reacting atoms, with H on its 9 cut bonds. A gas is its own cluster. Those runs are the DFT code's, all-electron and scalar-relativistic, with the functionals in x2c-TZVPPall with added diffuse functions, and with no counterpoise correction. CCSD(T) is on restricted Hartree–Fock orbitals, with a frozen core and frozen natural orbitals, in x2c-TZVPPall, and MP2 adds the step to x2c-QZVPPall with diffuse functions, without extrapolating. Whatever the cluster leaves out, such as most of a molecule's binding by dispersion, stays the hybrid's. As a test of the cut, the change from r²SCAN+rVV10 to HSE06-D3(BJ) in the reaction energy differs by 0.08 eV between cluster and slab, or 7% of that value.", "zero_point_terms": "They are harmonic, from the vibrations of 10 atoms at and around the reacting bonds, with all the others held.", "warnings": "The optimiser's points go through the program's interface for dynamics, which can warn of a trajectory's energy whenever the search jumps to an unrelated structure. A real change of electronic state at a given structure shows against its single point, and is then listed as a doubt."}, "known_errors": ["For five abstractions of H from silanes and germane by H or Br atoms in the gas, whose measured activation energies are 0.03 to 0.22 eV, r²SCAN+rVV10 and HSE06-D3(BJ) gave no barrier, and CCSD(T) on r²SCAN+rVV10's paths was 67% too low, so all missed our mark. The highest step of one atom's removal didn't predict the measured activation energies of eight whole etches of Si and SiO₂, and missed our mark. Three of those, all by halogens or their atoms, had a stage for which no path to a stable product was found, and the other five were off by 0.8 eV on average (about 80%).", "In a random 44 steps with a whole barrier, a harder search from another seed moved that by a mean 0.04 eV (3%), and lowered no highest saddle by over 0.05 eV, but in two it found only a barrier 0.3 or 0.5 eV (5 or 48%) higher. Of eight with a partial or stray path, it lowered one by 1.05 eV (75% of those barriers' mean). Of 11 with no barrier, it gave a saddle in one. ", "Energies are electronic ones, extrapolated to no smearing, with no zero-point, thermal or entropy terms and no spin–orbit coupling. They hold for this slab and coverage, and the slab's size wasn't varied for this case."], "doubts": ["Semilocal DFT spreads an unpaired electron too widely, which usually lowers a radical's barriers, and can remove them."], "reacting_bonds": {"mechanism_searched": "The radical binds to the reacting Si atom, and the bond parts. An attack on the bond's other atom is another step.", "site_and_mechanism": "directly", "bonds_to_form": ["Si72–H77"], "bonds_to_break": ["Si72–Ge46"]}, "outcome": "No barrier was found along this path. DFT followed it downhill to the reacted state. It starts 0.05 eV below the reactants apart, with the gas's nearest atom 2.5 Å from one of the surface's. That took a rough scan of the bonds' lengths out of a shallow minimum, which rose by no more than 0.01 eV. The step's largest rise is from the path's end to the products apart.", "values": [{"quantity": "barrier from the path's start to its end", "definition": "No saddle was found, in r²SCAN+rVV10. The other methods didn't test that.", "eV": {"r²SCAN+rVV10": 0.0}}, {"quantity": "largest rise", "definition": "Each method's own largest rise from one state to a later one, between the reactants and the products, among the states that it calculated. In r²SCAN+rVV10 it's from the path's end to the products apart.", "eV": {"r²SCAN+rVV10": 0.25, "CCSD(T) on a cluster": 0.28, "HSE06-D3(BJ)": 0.35, "rev-vdW-DF2": 0.22, "RPBE": 0.06, "ωB97M-V on a cluster": 0.29}, "agreement": "The slab's 3 methods with dispersion span 0.13 eV, or 52% of r²SCAN+rVV10's value.", "zero_point_term_to_add_eV": {"r²SCAN+rVV10": -0.02}}, {"quantity": "adsorption energy", "definition": "The energy of the path's start less that of the reactants apart. It's negative where the gas binds, before it reacts. Only places near the reacting sites were searched.", "eV": {"r²SCAN+rVV10": -0.05, "CCSD(T) on a cluster": 0.03, "HSE06-D3(BJ)": 0.0, "rev-vdW-DF2": -0.04, "RPBE": 0.06, "ωB97M-V on a cluster": 0.07}, "agreement": "The slab's 3 methods with dispersion span 0.05 eV. RPBE, without dispersion, has the opposite sign to r²SCAN+rVV10. ωB97M-V on a cluster has the opposite sign to r²SCAN+rVV10.", "zero_point_term_to_add_eV": {"r²SCAN+rVV10": 0.02}}, {"quantity": "reaction energy", "definition": "The energy of the products apart less that of the reactants apart. It's negative where the step releases energy. The surface after was relaxed from this path's end, and may not be in its lowest form.", "eV": {"r²SCAN+rVV10": -1.14, "CCSD(T) on a cluster": -1.07, "HSE06-D3(BJ)": -0.94, "rev-vdW-DF2": -1.3, "RPBE": -1.56, "ωB97M-V on a cluster": -1.11}, "agreement": "The slab's 3 methods with dispersion agree on the sign, and span 0.36 eV, or 32% of r²SCAN+rVV10's value. RPBE, without dispersion, has the same sign as r²SCAN+rVV10.", "zero_point_term_to_add_eV": {"r²SCAN+rVV10": 0.18}}, {"quantity": "reaction energy before anything leaves", "definition": "The energy of the path's end less that of the reactants apart.", "eV": {"r²SCAN+rVV10": -1.39, "CCSD(T) on a cluster": -1.34, "HSE06-D3(BJ)": -1.29, "rev-vdW-DF2": -1.52, "RPBE": -1.42, "ωB97M-V on a cluster": -1.41}, "agreement": "The slab's 3 methods with dispersion agree on the sign, and span 0.23 eV, or 17% of r²SCAN+rVV10's value. RPBE, without dispersion, has the same sign as r²SCAN+rVV10.", "zero_point_term_to_add_eV": {"r²SCAN+rVV10": 0.19}}, {"quantity": "desorption energy of what leaves", "definition": "The energy of the products apart less that of the path's end. It includes the surface's relaxation afterwards, and no barrier to it was searched for.", "eV": {"r²SCAN+rVV10": 0.25, "CCSD(T) on a cluster": 0.28, "HSE06-D3(BJ)": 0.35, "rev-vdW-DF2": 0.22, "RPBE": -0.14, "ωB97M-V on a cluster": 0.29}, "agreement": "The slab's 3 methods with dispersion agree on the sign, and span 0.13 eV, or 52% of r²SCAN+rVV10's value. RPBE, without dispersion, has the opposite sign to r²SCAN+rVV10.", "zero_point_term_to_add_eV": {"r²SCAN+rVV10": -0.02}}], "notes": ["A separate search over sites and conformers found no product of this equation alone that lies more than 0.05 eV below this path's."], "states": {"about": "All of these are r²SCAN+rVV10's, unless a key names another method. An atom's number is its place in the cell, and a bonded neighbour is any atom within about 1.3 times the sum of the covalent radii, which at a saddle can be a mere contact. Energies count from the surface before the step, with any arriving gas far away. Stiff vibrations are the harmonic ones above 1300 cm⁻¹, of the atoms around the reacting bonds alone. Bader's charges are left out where their basins were doubtful, and on a slab with covalent bonds between like atoms, where their signs can mislead. Löwdin's are on another scale, and are too positive by the electrons that their orbitals miss, as their mean shows. Atoms' moments are Hirshfeld's. A slab's gap and edges are those of the whole thin slab at its k-points, surface states and underside included, so they aren't the material's own. Those points omit Γ, so they can overstate even the slab's gap, and serve only to compare states. Where a molecule has no bound empty level, its LUMO is a state of its box. The dipole is the whole cell's, and is positive where its positive end is on top.", "in_order": [{"state": "the surface before the step", "is": "a minimum", "lengths_Å": {"Si72–Ge46": 2.38}, "stiff_vibrations_per_cm": [2178, 2226, 3788], "bonded_neighbours_Å": {"Ge46": "Si72 2.38, Ge40 2.44, Ge39 2.44, Ge37 2.45", "Si72": "H73 1.48, H74 1.49, O75 1.65, Ge46 2.38"}, "loewdin_charges_e": {"Ge46": -0.07, "Si72": 0.89, "mean of all atoms": 0.03}, "gap_eV": {"r²SCAN+rVV10": 1.48, "HSE06-D3(BJ)": 1.82}, "band_edges_from_the_vacuum_eV": {"r²SCAN+rVV10": {"highest_filled": -4.83, "lowest_empty": -3.35}, "HSE06-D3(BJ)": {"highest_filled": -5.01, "lowest_empty": -3.19}}, "dipole_e_Å": -0.09}, {"state": "the arriving gas", "is": "an atom of H", "bonded_neighbours_Å": {"H77": "none"}, "loewdin_charges_e": {"H77": 0.0, "mean of all atoms": 0.0}, "moments_muB": {"molecule": 1.0, "H77": 1.0}}, {"state": "the path's start", "is": "a minimum", "energy_eV": -0.05, "lengths_Å": {"Si72–H77": 2.66, "Si72–Ge46": 2.39}, "stiff_vibrations_per_cm": [2171, 2221, 3776], "bonded_neighbours_Å": {"Ge46": "Si72 2.39, Ge40 2.44, Ge39 2.44, Ge37 2.45", "Si72": "H73 1.48, H74 1.49, O75 1.65, Ge46 2.39", "H77": "none"}, "loewdin_charges_e": {"Ge46": -0.06, "Si72": 0.86, "H77": 0.01, "mean of all atoms": 0.03}, "moments_muB": {"cell": 1.0, "H77": 0.86}, "gap_eV": {"r²SCAN+rVV10": 1.48, "HSE06-D3(BJ)": 1.82}, "dipole_e_Å": -0.1}, {"state": "the path's end", "is": "a minimum", "energy_eV": -1.39, "lengths_Å": {"Si72–H77": 1.48, "Si72–Ge46": 3.46}, "stiff_vibrations_per_cm": [2175, 2191, 2243, 3812], "bonded_neighbours_Å": {"Ge46": "Ge40 2.43, Ge39 2.43, Ge37 2.43", "Si72": "H77 1.48, H74 1.49, H73 1.49, O75 1.65", "H77": "Si72 1.48"}, "loewdin_charges_e": {"Ge46": -0.01, "Si72": 0.97, "H77": -0.09, "mean of all atoms": 0.03}, "moments_muB": {"cell": 1.0, "Ge46": 0.47}, "gap_eV": {"r²SCAN+rVV10": 0.63, "HSE06-D3(BJ)": 0.96}, "dipole_e_Å": -0.23}, {"state": "the surface after the step", "is": "a minimum", "bonded_neighbours_Å": {"Ge46": "Ge39 2.44, Ge40 2.44, Ge37 2.44"}, "loewdin_charges_e": {"Ge46": 0.02, "mean of all atoms": 0.03}, "moments_muB": {"cell": 1.0, "Ge46": 0.55}, "gap_eV": {"r²SCAN+rVV10": 0.59, "HSE06-D3(BJ)": 0.92}, "band_edges_from_the_vacuum_eV": {"r²SCAN+rVV10": {"highest_filled": -4.7, "lowest_empty": -4.12}, "HSE06-D3(BJ)": {"highest_filled": -4.86, "lowest_empty": -3.93}}, "dipole_e_Å": -0.01}, {"state": "the leaving gas", "is": "a molecule of SiH₄O", "lengths_Å": {"Si72–H77": 1.49}, "stiff_vibrations_per_cm": [2203, 2210, 2257, 3888], "bonded_neighbours_Å": {"Si72": "H73 1.48, H77 1.49, H74 1.49, O75 1.65", "H77": "Si72 1.49"}, "loewdin_charges_e": {"Si72": 1.01, "H77": -0.12, "mean of all atoms": 0.05}, "homo_lumo_gap_eV": {"r²SCAN+rVV10": 6.99, "HSE06-D3(BJ)": 7.56}}]}, "structures": {"about": "Positions in Å of the reacting groups and the atoms that hold them, with the vacuum along +z. The minima and saddles are r²SCAN+rVV10's. The slab is periodic in its plane, so two bonded atoms may be printed a cell apart.", "the path's start": "Ge37 2.03 8.08 14.04; Ge39 4.01 4.62 14.05; Ge40 6.00 8.08 14.05; Ge46 4.02 6.92 14.88; Si72 3.87 6.93 17.26; H73 4.98 6.14 17.85; H74 3.96 8.34 17.72; O75 2.47 6.19 17.73; H76 1.65 6.51 17.36; H77 3.98 7.23 19.90", "the path's end": "Ge37 2.00 8.09 14.04; Ge39 4.01 4.61 14.05; Ge40 6.01 8.08 14.06; Ge46 4.00 6.93 14.79; Si72 4.36 6.84 18.24; H73 5.32 5.95 17.53; H74 4.59 8.23 17.76; O75 2.80 6.35 18.05; H76 2.43 6.40 17.16; H77 4.61 6.76 19.69"}, "run_times": ["relaxations with the learned potential PET-MAD and D3(BJ) (76 atoms): 65 s on 8 vCPUs (Intel Xeon).", "r²SCAN+rVV10 relaxation, with the learned potential PET-MAD choosing the steps, 8 runs (71 to 76 atoms): 95 to 548 s each on 16 vCPUs (AMD EPYC, Intel Xeon).", "r²SCAN+rVV10 single point, with a search for lower electronic states, 10 runs (71 to 77 atoms): 114 to 1,428 s each on 16 vCPUs (AMD EPYC, Intel Xeon).", "search for the step's paths with the learned potential PET-MAD and D3(BJ) (77 atoms): 915 s on 16 vCPUs (AMD EPYC).", "starts for a second search with the learned potential PET-MAD and D3(BJ) (77 atoms): 189 s on 8 vCPUs (AMD EPYC).", "searches for saddles and their ends with a learned potential, and not DFT (77 atoms): 42 s on one shared H100.", "r²SCAN+rVV10 relaxation of a molecule in the DFT code, with the learned potential PET-MAD choosing the steps, 3 runs (1 to 6 atoms): 29 to 45 s each on 8 vCPUs (AMD EPYC, Intel Xeon).", "r²SCAN+rVV10 single point of a molecule in the DFT code, with a search for lower electronic states, 3 runs (1 to 6 atoms): 28 to 35 s each on 8 vCPUs (AMD EPYC).", "r²SCAN+rVV10 search for saddles and their ends in the DFT code, with the learned potential PET-MAD choosing the steps (77 atoms): 1,686 s on 16 vCPUs (AMD EPYC).", "search for the lowest product with the learned potential PET-MAD and D3(BJ) (77 atoms): 94 s on 16 vCPUs (AMD EPYC).", "first guesses at the step's saddles with the learned potential PET-MAD and D3(BJ) (77 atoms): 141 s on 16 vCPUs (Intel Xeon).", "relaxations with a learned potential, and not DFT (71 atoms): 3 s on one shared H100.", "checks of the proposed structures with the learned potential PET-MAD and D3(BJ) (77 atoms): 45 s on 8 vCPUs (AMD EPYC).", "rev-vdW-DF2 single point of a molecule in the DFT code, with a search for lower electronic states, 2 runs (1 to 6 atoms): 19 to 44 s each on 8 vCPUs (AMD EPYC 9755, Intel Xeon).", "RPBE single point of a molecule in the DFT code, with a search for lower electronic states, 2 runs (1 to 6 atoms): 10 to 71 s each on 8 vCPUs (AMD EPYC 9755, Intel Xeon).", "HSE06-D3(BJ) single point of a molecule in the DFT code, with a search for lower electronic states, 2 runs (1 to 6 atoms): 25 to 74 s each on 8 vCPUs (AMD EPYC 9755, Intel Xeon).", "rev-vdW-DF2 single point, with a search for lower electronic states (76 atoms): 256 s on 16 vCPUs (Intel Xeon).", "RPBE single point, with a search for lower electronic states (76 atoms): 162 s on 16 vCPUs (AMD EPYC 9755).", "HSE06-D3(BJ) single point, with a search for lower electronic states (76 atoms): 23 s on one H100.", "rev-vdW-DF2 single points on 3 structures in the DFT code, with a search for lower electronic states (77 atoms): 515 s on 16 vCPUs (Intel Xeon).", "RPBE single points on 3 structures in the DFT code, with a search for lower electronic states (77 atoms): 725 s on 16 vCPUs (Intel Xeon).", "HSE06-D3(BJ) single points on 3 structures in the DFT code, with a search for lower electronic states (77 atoms): 65 s on one H100.", "r²SCAN+rVV10 force constants by finite differences in the DFT code, 4 runs (71 to 77 atoms): 613 to 6,002 s each on 16 vCPUs (AMD EPYC, AMD EPYC 9755, Intel Xeon).", "r²SCAN+rVV10 force constants by finite differences in the DFT code, 2 runs (1 to 6 atoms): 85 to 167 s each on 8 vCPUs (AMD EPYC, Intel Xeon).", "single points of a molecule or a capped cluster in HSE06-D3(BJ), ωB97M-V, r²SCAN+rVV10, in a triple-zeta basis, in the DFT code, 6 runs (1 to 19 atoms): 4 to 39 s each on 8 vCPUs (AMD EPYC).", "CCSD(T) of a molecule or a capped cluster in a triple-zeta basis, with MP2 in a quadruple-zeta one, in the DFT code, 4 runs (13 to 19 atoms): 82 to 855 s each on 16 vCPUs (AMD EPYC, Intel Xeon).", "CCSD(T) of a molecule or a capped cluster in a triple-zeta basis, with MP2 in a quadruple-zeta one, in the DFT code, 2 runs (1 to 6 atoms): 3 to 6 s each on 8 vCPUs (AMD EPYC)."]}